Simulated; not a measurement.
{"formula": "Ag2GeTeS2", "space_group": "Imm2", "property": "surface energy and band edges", "of": {"face": "(0 1 0)", "termination": "Ag, with S at 0.26 Å beneath it as cut"}, "method": {"name": "r²SCAN+rVV10 on a slab, with HSE06 for the band edges that are marked so", "program": "dft", "known_error": "In our tests on ten faces, ionisation energies were on average 0.4 eV off in HSE06 and 0.8 in r²SCAN, and up to 1.1 and 1.7 too low (MgO), and seven faces' affinities 0.3 and 0.4 eV off on average, and up to 0.9 and 1.2; the surface energy is untested."}, "notes": ["The cut breaks 8.0 Ag–S (2.52 Å) bonds per nm², for the two new faces together.", "The slab is bare and stoichiometric. A learned potential (PET-OMat) chose its cut and starting positions, from which r²SCAN+rVV10 relaxed it, with its middle held. A reconstruction may have been missed.", "The values leave out spin–orbit coupling.", "The remaining notes are on the crystal's structure and ground state.", "r²SCAN+rVV10 puts Cu's and Ag's filled d levels too high, so such a compound's gap is typically 0.6 to 1.1 eV too narrow, and can close."], "values": {"surface_energy_J_per_m2": 0.4, "ionisation_energy_eV": 5.23, "electron_affinity_eV": 4.83, "ionisation_energy_hse06_eV": 5.58, "electron_affinity_hse06_eV": 4.6, "gap_at_face_eV": 0.4, "tensile_surface_stress_averaged_over_directions_N_per_m": -0.6, "outer_atoms_move_out_from_slab_middle_A": {"Ag": -0.64}}, "structure": {"cell": {"a": 4.113, "b": 11.938, "c": 6.065}, "sites": [["Ag", "4d", 0, 0.3204, 0], ["Ge", "2a", 0, 0, 0.0779], ["Te", "2b", 0, 0.5, 0.3006], ["S", "4d", 0, 0.1577, 0.2643]], "relaxed_in": "r²SCAN+rVV10", "starting_structure": "a calculated one, made by putting other elements into a structure from the Materials Project or the Crystallography Open Database and relaxing it with the learned potential PET-OMat", "slab": {"atoms": 24, "thickness_A": 23.9, "surface_cell": {"a": 4.11, "b": 6.07, "gamma": 90.0}}}, "ground_state": {"method": "r²SCAN+rVV10", "program": "dft", "energy_above_hull_meV_per_atom": 37, "magnetic_order": "none"}, "run_times": {"this_property": ["The learned potential PET-OMat, first guess at the structure, which DFT may not use (6 atoms): 11 s on 4 vCPUs (Intel Xeon).", "The learned potential PET-OMat, screening and relaxations of candidate slabs, 4 runs (at most 128 atoms): from 31 s (1 face) to 3.1 min (14 faces) on 16 vCPUs, summing to 5.5 min.", "r²SCAN+rVV10 relaxation in a fixed cell, 4 runs (cell with vacuum, 6 steps): from 15 s (18 atoms, 24 k-points) to 43 s (48 atoms, 8 k-points) on 16 vCPUs (AMD EPYC), summing to 1.9 min.", "r²SCAN+rVV10 single point, 7 runs: from 15 s (6 atoms, 160 k-points) to 53 s (12 atoms, 112 k-points) on 4 vCPUs, summing to 3.7 min.", "r²SCAN+rVV10 single point, 13 runs: from 11 s (12 atoms, 120 k-points) to 4.7 min (84 atoms, 40 k-points, cell with vacuum) on 16 vCPUs, summing to 15 min.", "r²SCAN+rVV10 single point with band energies, 2 runs (cell with vacuum): 32 s (24 atoms, 35 k-points, bands at 26 k-points) and 50 s (48 atoms, 15 k-points, bands at 14 k-points) on 16 vCPUs (AMD EPYC).", "r²SCAN+rVV10 single point with band energies (6 atoms, 135 k-points, bands at 1 k-point): 7 s on 4 vCPUs (AMD EPYC).", "HSE06 single point with band energies (6 atoms, 135 k-points, bands at 1 k-point): 14 s on 16 vCPUs (AMD EPYC).", "HSE06 single point, 3 runs: from 17 s (6 atoms, 135 k-points) to 72 s (30 atoms, 6 k-points, cell with vacuum) on 16 vCPUs (AMD EPYC), summing to 2.0 min.", "Together these used 7.3 vCPU-hours.", "These runs were for 5 cuts of its faces together."]}}